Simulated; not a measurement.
{"formula": "Ba6As2NSe", "space_group": "P2_1/c", "property": "Bader charges", "method": {"name": "r²SCAN+rVV10, with Bader's analysis of the density", "program": "our DFT code", "known_error": "In our tests on over 100 crystals, our DFT code's and VASP's mean charges of an element differed by 0.01 e in the median, and by about 0.3 e at most, in perchlorates, where our DFT code's match a calculation with all the electrons."}, "notes": ["Sites are numbered by element in the order of the structure's list, and are given only where an element's atoms differ by 0.05 e or more.", "A Bader charge is not an oxidation state: in a salt it's usually smaller, and in an alloy it also counts how the atoms share the space.", "Our own script averages the atoms' charges, and gives any maximum of the density on a bond between two like atoms of a non-metal or metalloid to those atoms.", "Electrons between the atoms, as in an electride, count as an atom's unless the density has a maximum there."], "caution": "The crystal's structure or ground state is in some doubt; see the notes after the results.", "values": {"mean_charges_e": {"Ba": 1.2, "As": -1.92, "N": -1.87, "Se": -1.48}, "charges_of_unlike_sites_e": {"Ba1": 1.22, "Ba2": 1.23, "Ba3": 1.15}, "mean_basin_volumes_Å3": {"Ba": 32.2, "As": 48.5, "N": 20.9, "Se": 39.9}}, "structure": {"cell": {"a": 7.481, "b": 8.516, "c": 13.305, "beta": 124.09}, "sites": [["Ba", "4e", 0.0937, 0.2082, 0.4349], ["Ba", "4e", 0.2341, 0.6696, 0.4358], ["Ba", "4e", 0.36, 0.0471, 0.229], ["As", "4e", 0.2026, 0.0973, 0.748], ["N", "2a", 0, 0, 0], ["Se", "2d", 0.5, 0, 0.5]], "relaxed_in": "r²SCAN+rVV10", "starting_structure": "a calculated one from the Alexandria database"}, "ground_state": {"method": "r²SCAN+rVV10", "program": "our DFT code", "energy_above_hull_meV_per_atom": 73, "magnetic_order": "ferromagnetic"}, "notes_on_the_results": {"notes": ["The remaining notes are on the crystal's structure and ground state.", "DFT often gives a metal weak moments that the real one lacks, so this one's may not be real."]}, "run_times": {"this_property": ["Our DFT code, r²SCAN+rVV10 single point with Bader charges (20 atoms, 140 k-points, spin-polarised): 2.4 min on 16 vCPUs (Intel Xeon)."]}}